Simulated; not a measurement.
{"formula": "FeCo2Ga4", "space_group": "I4/mmm", "property": "relaxed structure and formation energy", "method": {"name": "r²SCAN", "program": "dft", "known_error": "On magnetic metals in our tests, it missed measured formation enthalpies by 0.08 eV per atom and volumes by 2% on average. Its competing phases and elements may have used one too. Put on one zero, their energies agreed within 0.13 meV per atom in nine of ten, but about one magnetic run in fifty ended in another state."}, "notes": ["A learned potential took the relaxation's first steps, and DFT finished it. No distortion of lower symmetry was looked for, except any that an order of spins or orbitals brings, so the crystal may be unstable against one.", "The hull is built from a list of measured and predicted phases of these elements, in the same method. Most of those were relaxed by a learned potential and then loosely by DFT, which in a few left the potential's cell as it was.", "In our tests the cohesive energies of 22 transition metals missed by 0.4 eV per atom on average, and a compound carries its elements' errors in proportion.", "The states at the Fermi level are averaged over about 0.1 eV.", "The formation energy is relative to ferromagnetic bcc Fe, ferromagnetic fcc Co (lower in r²SCAN than its usual form) and α-Ga.", "Our list of phases has no other structure of this formula, so none was compared.", "r²SCAN puts the magnetic metals Cr, Fe and Co too low in energy beside many of their compounds, so one that has been made can seem unstable, most of all where that element is among its competing phases. In our tests, the formation energies of CoSb, Co₂P, Zr₂Co, HfCo₂, FeGe, FeSi and Cr₃Si lay about 0.1 to 0.2 eV per atom above measured ones, but those of Pt's alloys with Cr or Fe (CrPt₃, FePt, FePt₃ and Fe₃Pt) lay about as far below.", "r²SCAN can give a metal moments that are too large, or that the real one lacks, and can choose the wrong order."], "structure": {"cell": {"a": 5.677, "c": 5.766}, "sites": [["Fe", "2a", 0, 0, 0], ["Co", "4c", 0, 0.5, 0], ["Ga", "8f", 0.25, 0.25, 0.25]], "relaxed_in": "r²SCAN", "before_relaxation": {"source": "a calculated one from the Alexandria database", "space_group": "I4/mmm", "cell": {"a": 5.678, "c": 5.812}, "sites": [["Fe", "2a", 0, 0, 0], ["Co", "4c", 0, 0.5, 0], ["Ga", "8f", 0.25, 0.25, 0.25]]}}, "values": {"formation_energy_eV_per_atom": -0.119, "energy_above_hull_meV_per_atom": 78, "cohesive_energy_eV_per_atom": 3.76, "band_gap_eV": 0.0, "states_at_fermi_level_per_eV_per_atom": 0.3, "unenhanced_sommerfeld_coefficient_mJ_per_K2_per_mol_of_atoms": 0.7, "density_g_per_cm3": 8.09, "volume_Å3_per_atom": 13.27, "magnetic_order": "ferrimagnetic", "kind_of_order_is_decided_in_this_method": true, "net_moment_μB_per_formula_unit": 0.23, "dimensions_of_bonding": 3, "is_polar": false, "nearest_neighbours_Å": {"Co–Ga": 2.47, "Fe–Ga": 2.47}, "neighbours": {"Fe": "8 Ga at 2.47 Å and 4 Co at 2.84 Å [distorted cuboctahedron]", "Co": "8 Ga at 2.47 Å, 2 Fe at 2.84 Å and 2 Co at 2.88 Å [distorted cuboctahedron]", "Ga": "2 Fe at 2.47 Å, 4 Co at 2.47 Å and 6 Ga (4 at 2.84 and 2 at 2.88 Å)"}, "lowest_mixture_of_other_formulas": [{"formula": "CoGa3", "space_group": "P4_2/mnm", "share_of_atoms": 0.643, "formation_energy_eV_per_atom": -0.187, "structure_is_from": "the Materials Project"}, {"formula": "Co2FeGa", "space_group": "Fm-3m", "share_of_atoms": 0.25, "formation_energy_eV_per_atom": -0.252, "structure_is_from": "the Materials Project"}, {"formula": "Fe3Ga", "space_group": "Pm-3m", "share_of_atoms": 0.107, "formation_energy_eV_per_atom": -0.126, "structure_is_from": "the Materials Project"}], "energy_above_that_mixture_meV_per_atom": 78}, "notes_on_the_results": {"notes": ["The relaxed crystal is itself among the listed phases, one from Alexandria.", "Its electrons could fill whole bands, but these overlap the next by at least 0.99 eV."]}, "run_times": {"relaxation_and_ground_state": ["The learned potential PET-OMat, first guess at the structure, which DFT may not use (7 atoms): 10 s on 4 vCPUs (AMD EPYC).", "r²SCAN single point, 3 runs (7 atoms, spin-polarised): from 41 s (5×5×5 k-mesh) to 3.1 min (8×8×8 k-mesh, light settings) on 4 vCPUs (AMD EPYC), summing to 6.7 min.", "r²SCAN relaxation, 2 runs (spin-polarised): 7 s (7 atoms, 8×8×8 k-mesh, 5 steps) and 43 s (14 atoms, 240 k-points, 7 steps) on 16 vCPUs (AMD EPYC).", "r²SCAN single point, 10 runs: from 7 s (7 atoms, 8×8×8 k-mesh, light settings) to 22 s (7 atoms, 8×8×8 k-mesh, spin-polarised, light settings) on 4 vCPUs (AMD EPYC), summing to 2.6 min.", "r²SCAN single point, 4 runs (14 atoms, spin-polarised): from 11 s (256 k-points, light settings) to 27 s (500 k-points) on 16 vCPUs (AMD EPYC), summing to 66 s.", "r²SCAN single point with band energies (7 atoms, 864 k-points, bands at 215 k-points, spin-polarised): 10 s on 16 vCPUs (AMD EPYC).", "Together these used 71 vCPU-minutes."]}}